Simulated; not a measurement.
{"formula": "Y3Ga5HfO14", "space_group": "P321", "property": "piezoelectric response", "method": {"name": "r²SCAN, from the Berry phases and stresses of strained cells, the Born charges and the vibrations at Γ, at 0 K", "program": "dft", "known_error": "In our tests of r²SCAN on three crystals like wurtzite, d₃₃ was 2 to 20% from the measured one, and a soft crystal's coefficients, or those whose electrons' and atoms' parts largely cancel, can be much further off."}, "notes": ["The values leave out spin–orbit coupling.", "The remaining notes are on the crystal's structure and ground state.", "The gap in r²SCAN is typically 20 to 30% too narrow, by our tests."], "structure": {"cell": {"a": 8.01, "c": 5.091}, "sites": [["Y", "3e", 0.4253, 0, 0], ["Ga", "2d", "1/3", "2/3", 0.4642], ["Ga", "3f", 0.7537, 0, 0.5], ["Hf", "1a", 0, 0, 0], ["O", "2d", "1/3", "2/3", 0.8186], ["O", "6g", 0.0721, 0.232, 0.7521], ["O", "6g", 0.1338, 0.6718, 0.2874]], "relaxed_in": "r²SCAN", "starting_structure": "a guess, made by putting other elements into another crystal's structure, and relaxing or resizing it with learned potentials"}, "values": {"largest_longitudinal_e_C_per_m2": null, "largest_longitudinal_d_pC_per_N": null, "largest_shear_d_pC_per_N": null, "size_of_hydrostatic_d_pC_per_N": null, "largest_longitudinal_g_mV_m_per_N": null, "largest_thickness_coupling_k2_percent": null, "largest_shear_thickness_coupling_k2_percent": null, "largest_clamped_film_e31f_C_per_m2": null, "largest_harvesting_figure_GPa": null, "e_C_per_m2": null, "d_pC_per_N": null}, "ground_state": {"method": "r²SCAN", "program": "dft", "energy_above_hull_meV_per_atom": 75, "magnetic_order": "none"}, "notes_on_the_results": {"notes": ["No reliable coefficients were found. A vibration at Γ is imaginary, at 50i cm⁻¹, so in r²SCAN the crystal would distort, unless zero-point motion or heat holds it. The response to a strain is given only at a minimum. That vibration's kinetic energy is 65% O and 32% Y. Moving the atoms along the vibration at 50i cm⁻¹ would lower the space group to P3."]}, "run_times": {"this_property": ["r²SCAN DFPT Γ-point phonons, permittivity and Born charges with their ground state (23 atoms, 36 k-points, further k-points of its own for the field's response): 84 s on 16 vCPUs (Intel Xeon)."]}}